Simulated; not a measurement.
{"formula": "C13H13NOS", "space_group": "P2_1", "property": "electric field gradients and quadrupole couplings", "method": {"name": "r²SCAN+rVV10", "program": "dft", "known_error": "In our tests on 74 crystals, 83 quadrupole couplings of various elements lay typically 10% from the measured ones, and within 25% four times in five, though small ones can be far off."}, "notes": ["The gradients are for atoms at rest. Vzz is the tensor's principal value of largest size. A coupling is the size of eQVzz/h, for the isotope's tabulated quadrupole moment Q (Stone, IAEA, INDC(NDS)-0833, 2021). A site's number counts its element's sites in the structure's order.", "Our tests had no ²H, and no ¹⁴N in a molecule. Where water or a CH₃, NH₃ or NH₄ group turns, a measured coupling is an average, and can be far smaller.", "The remaining notes are on the crystal's structure and ground state.", "In a crystal of molecules, the gap in r²SCAN+rVV10 was typically 35 to 45% narrower than by G₀W₀ in our tests."], "values": {"sites": {"C1": {"Vzz_1e21_V_per_m2": 2.56, "asymmetry": 0.53}, "C2": {"Vzz_1e21_V_per_m2": 3.09, "asymmetry": 0.03}, "C3": {"Vzz_1e21_V_per_m2": 3.07, "asymmetry": 0.6}, "C4": {"Vzz_1e21_V_per_m2": 2.98, "asymmetry": 0.52}, "C5": {"Vzz_1e21_V_per_m2": 2.81, "asymmetry": 0.51}, "C6": {"Vzz_1e21_V_per_m2": 3.02, "asymmetry": 0.12}, "C7": {"Vzz_1e21_V_per_m2": 1.76, "asymmetry": 0.25}, "C8": {"Vzz_1e21_V_per_m2": 2.64, "asymmetry": 0.25}, "C9": {"Vzz_1e21_V_per_m2": 2.73, "asymmetry": 0.15}, "C10": {"Vzz_1e21_V_per_m2": 2.84, "asymmetry": 0.3}, "C11": {"Vzz_1e21_V_per_m2": 3.18, "asymmetry": 0.1}, "C12": {"Vzz_1e21_V_per_m2": -3.08, "asymmetry": 0.06}, "C13": {"Vzz_1e21_V_per_m2": 2.33, "asymmetry": 0.77}, "H1": {"Vzz_1e21_V_per_m2": 2.74, "asymmetry": 0.03, "isotope": "2H", "quadrupole_coupling_size_MHz": 0.19, "highest_NQR_line_MHz": 0.144}, "H2": {"Vzz_1e21_V_per_m2": 2.72, "asymmetry": 0.02, "isotope": "2H", "quadrupole_coupling_size_MHz": 0.188, "highest_NQR_line_MHz": 0.142}, "H3": {"Vzz_1e21_V_per_m2": 2.52, "asymmetry": 0.04, "isotope": "2H", "quadrupole_coupling_size_MHz": 0.174, "highest_NQR_line_MHz": 0.133}, "H4": {"Vzz_1e21_V_per_m2": 2.89, "asymmetry": 0.04, "isotope": "2H", "quadrupole_coupling_size_MHz": 0.199, "highest_NQR_line_MHz": 0.152}, "H5": {"Vzz_1e21_V_per_m2": 2.88, "asymmetry": 0.05, "isotope": "2H", "quadrupole_coupling_size_MHz": 0.199, "highest_NQR_line_MHz": 0.152}, "H6": {"Vzz_1e21_V_per_m2": 2.9, "asymmetry": 0.08, "isotope": "2H", "quadrupole_coupling_size_MHz": 0.2, "highest_NQR_line_MHz": 0.154}, "H7": {"Vzz_1e21_V_per_m2": 2.79, "asymmetry": 0.1, "isotope": "2H", "quadrupole_coupling_size_MHz": 0.193, "highest_NQR_line_MHz": 0.149}, "H8": {"Vzz_1e21_V_per_m2": 2.87, "asymmetry": 0.05, "isotope": "2H", "quadrupole_coupling_size_MHz": 0.198, "highest_NQR_line_MHz": 0.151}, "H9": {"Vzz_1e21_V_per_m2": 2.82, "asymmetry": 0.07, "isotope": "2H", "quadrupole_coupling_size_MHz": 0.195, "highest_NQR_line_MHz": 0.15}, "H10": {"Vzz_1e21_V_per_m2": 2.88, "asymmetry": 0.07, "isotope": "2H", "quadrupole_coupling_size_MHz": 0.199, "highest_NQR_line_MHz": 0.153}, "H11": {"Vzz_1e21_V_per_m2": 2.89, "asymmetry": 0.05, "isotope": "2H", "quadrupole_coupling_size_MHz": 0.2, "highest_NQR_line_MHz": 0.152}, "H12": {"Vzz_1e21_V_per_m2": 2.93, "asymmetry": 0.06, "isotope": "2H", "quadrupole_coupling_size_MHz": 0.203, "highest_NQR_line_MHz": 0.155}, "H13": {"Vzz_1e21_V_per_m2": 2.77, "asymmetry": 0.1, "isotope": "2H", "quadrupole_coupling_size_MHz": 0.191, "highest_NQR_line_MHz": 0.148}, "O": {"Vzz_1e21_V_per_m2": -12.9, "asymmetry": 0.38, "isotope": "17O", "quadrupole_coupling_size_MHz": 7.97, "highest_NQR_line_MHz": 2.33}, "N": {"Vzz_1e21_V_per_m2": -7.82, "asymmetry": 0.03, "Vzz_axis": "at 87° to its shortest bond (to C)", "isotope": "14N", "quadrupole_coupling_size_MHz": 3.87, "highest_NQR_line_MHz": 2.93}, "S": {"Vzz_1e21_V_per_m2": -21.5, "asymmetry": 0.75, "isotope": "33S", "quadrupole_coupling_size_MHz": 36.1, "highest_NQR_line_MHz": 19.6}}}, "structure": {"cell": {"a": 6.033, "b": 12.124, "c": 7.827, "beta": 94.67}, "sites": [["C", "2a", 0.0315, 0, 0.0257], ["C", "2a", 0.0628, 0.5665, 0.3136], ["C", "2a", 0.0684, 0.9628, 0.21], ["C", "2a", 0.0829, 0.709, 0.7318], ["C", "2a", 0.086, 0.8368, 0.2277], ["C", "2a", 0.1453, 0.0865, 0.7699], ["C", "2a", 0.1479, 0.2036, 0.3335], ["C", "2a", 0.1773, 0.4796, 0.059], ["C", "2a", 0.1927, 0.0537, 0.9394], ["C", "2a", 0.2079, 0.7996, 0.7181], ["C", "2a", 0.2245, 0.5127, 0.2276], ["C", "2a", 0.2948, 0.1192, 0.3468], ["C", "2a", 0.4483, 0.9389, 0.3232], ["H", "2a", 0.0068, 0.7953, 0.1156], ["H", "2a", 0.0127, 0.8081, 0.3426], ["H", "2a", 0.0743, 0.4872, 0.722], ["H", "2a", 0.1005, 0.5927, 0.4449], ["H", "2a", 0.1395, 0.8742, 0.6581], ["H", "2a", 0.1609, 0.6376, 0.7945], ["H", "2a", 0.2169, 0.281, 0.3842], ["H", "2a", 0.2711, 0.1287, 0.7031], ["H", "2a", 0.3033, 0.4372, -0.0081], ["H", "2a", 0.3548, 0.0712, 0.004], ["H", "2a", 0.3864, 0.4963, 0.2931], ["H", "2a", 0.3805, 0.8013, 0.7688], ["H", "2a", 0.4621, 0.1349, 0.4029], ["O", "2a", 0.3681, 0.4652, 0.6139], ["N", "2a", 0.268, 0.0091, 0.2999], ["S", "2a", 0.3797, 0.8047, 0.2481]], "relaxed_in": "r²SCAN+rVV10", "starting_structure": "a measured one from the Crystallography Open Database"}, "ground_state": {"method": "r²SCAN+rVV10", "program": "dft", "energy_above_hull_meV_per_atom": 200, "magnetic_order": "none"}, "notes_on_the_results": {"notes": ["Among the atoms of N, Vzz lies along 2 different directions.", "By Löwdin's projections, N's p orbital along the axis of Vzz holds 1.55 electrons, and the two across it 1.18 each on average. These counts move charge from anions to cations, so they compare only between sites with like neighbours, and to about 0.03 electron. In our tests such counts followed large changes of a gradient, but not always those of about 10%.", "The remaining notes are on the crystal's structure and ground state.", "Its volume ends 8% smaller than in the measured structure from which it began. The calculation leaves out thermal and zero-point expansion."]}, "run_times": {"this_property": ["r²SCAN+rVV10 single point with electric field gradients (58 atoms, 84 k-points): 25 s on 16 vCPUs (AMD EPYC).", "r²SCAN+rVV10 single point (58 atoms, 84 k-points): 47 s on 16 vCPUs (AMD EPYC).", "Together these used 19 vCPU-minutes."]}}